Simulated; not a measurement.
{"formula": "CH4CsN3", "space_group": "Pnma", "property": "band gap under pressure", "method": {"name": "r²SCAN+rVV10, from cells of slightly less and more volume with the shape and atoms relaxed, at 0 K", "program": "dft", "known_error": "In our tests of r²SCAN on nine mostly stiff crystals without moments, the gap's dE/d ln V was on average 1.0 eV from the measured one and its dE/dP 7 meV per GPa, though a soft crystal's error per GPa can be many times that."}, "notes": ["The remaining notes are on the crystal's structure and ground state.", "The gap in r²SCAN+rVV10 is typically 20 to 30% too narrow, by our tests."], "caution": "Some of these results are doubtful; see the notes after them.", "structure": {"cell": {"a": 7.042, "b": 7.17, "c": 7.748}, "sites": [["Cs", "4c", 0.0167, 0.25, 0.0787], ["C", "4c", 0.1225, 0.25, 0.6307], ["N", "4c", -0.0128, 0.25, 0.5026], ["N", "8d", 0.1805, 0.0813, 0.6834], ["H", "8d", 0.0598, 0.6277, 0.5501], ["H", "8d", 0.2162, 0.5997, 0.2742]], "relaxed_in": "r²SCAN+rVV10", "starting_structure": "a calculated one from the Materials Project"}, "values": {"gap_slope_with_pressure_meV_per_GPa": null, "gap_slope_with_log_volume_eV": null, "least_direct_gap_slope_with_log_volume_eV": null, "hydrostatic_bulk_modulus_GPa": 28.2}, "ground_state": {"method": "r²SCAN+rVV10", "program": "dft", "energy_above_hull_meV_per_atom": 0, "band_gap_eV": 4.72, "magnetic_order": "none"}, "notes_on_the_results": {"notes": ["With 2% less and more volume (steps of 0.02 in ln V), and the shape and atoms relaxed, the pressure changes by +0.59 and −0.54 GPa, which is a bulk modulus of 28.2 GPa. Each 1% of volume changes a by 0.41%, b by 0.28% and c by 0.32%.", "The r²SCAN+rVV10 gap changes by +20 meV when squeezed and by −110 meV when stretched. Those make no single slope. The squeezed side alone gives a dE/d ln V of −1.00 eV and the stretched side −5.48, and neither counts as a result.", "The least direct gap changes by +72 meV when squeezed and by −112 meV when stretched. Those make no single slope. The squeezed side alone gives a dE/d ln V of −3.61 eV and the stretched side −5.59, and neither counts as a result."]}, "run_times": {"this_property": ["r²SCAN+rVV10 relaxation in a fixed cell, 6 runs (36 atoms, 96 k-points): from 16 s (2 steps) to 36 s (5 steps) on 16 vCPUs (AMD EPYC), summing to 2.5 min.", "r²SCAN+rVV10 single point with band energies, 3 runs (36 atoms, 36 k-points): from 12 s (bands at 49 k-points) to 14 s (bands at 48 k-points) on 16 vCPUs (AMD EPYC), summing to 38 s.", "Together these used 51 vCPU-minutes."]}}